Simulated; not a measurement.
{"formula": "BaPaPO2", "space_group": "P4mm", "property": "band gap", "method": {"name": "HSE06, without phonons or spin–orbit coupling, but for the values that name the coupling", "program": "dft", "known_error": "In our three tests on gaps that end in an empty f level, HSE06 without spin–orbit coupling lay 0 to 1.1 eV above the measured optical gap."}, "notes": ["HSE06's band edges were sought on its k-mesh, at points where the ground state's bands lie at or near their edges, and where its own levels pointed to a narrower gap. So a place that symmetry doesn't fix is usually taken from those bands, and is only rough.", "The change that spin–orbit coupling makes to the gap is from HSE06 made self-consistent with it.", "Coordinates of k are in the reciprocal axes of the conventional cell.", "The remaining notes are on the crystal's structure and ground state.", "Few compounds of Pa have been made, so a missing competing phase is likelier than usual."], "structure": {"cell": {"a": 4.386, "c": 5.601}, "sites": [["Ba", "1a", 0, 0, 0], ["Pa", "1b", 0.5, 0.5, 0.4008], ["P", "1b", 0.5, 0.5, 0.8847], ["O", "2c", 0.5, 0, 0.3527]], "relaxed_in": "r²SCAN", "starting_structure": "a calculated one from the Alexandria database"}, "values": {"band_gap_eV": 1.99, "gap_type": "indirect", "valence_top_at": "Γ", "conduction_bottom_at": "near k = (0.33, 0.33, 0.4)", "least_direct_gap_eV": 2.31, "least_direct_gap_at": "Γ", "band_gap_with_spin_orbit_eV": 1.58, "least_direct_gap_with_spin_orbit_eV": 2.08}, "ground_state": {"method": "r²SCAN", "program": "dft", "energy_above_hull_meV_per_atom": 39, "band_gap_eV": 1.22, "band_gap_with_spin_orbit_eV": 0.89, "magnetic_order": "none"}, "run_times": {"this_property": ["HSE06 single point with band energies, 2 runs (5 atoms): 8 s (32 k-points, bands at 2 k-points) and 61 s (180 k-points, bands at 6 k-points) on 16 vCPUs.", "HSE06+SOC single point with band energies (5 atoms, 32 k-points, bands at 2 k-points): 67 s on 16 vCPUs (Intel Xeon).", "Together these used 36 vCPU-minutes."]}}